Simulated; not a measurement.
{"formula": "C6H24F2N12O10P2", "space_group": "P1", "property": "band gap", "method": {"name": "HSE06, without phonons or spin–orbit coupling, but for the values that name the coupling", "program": "dft", "known_error": "In our tests on crystals of molecules or rare-gas atoms, HSE06's gap was 2 to 4.6 eV narrower than our G₀W₀'s and 3.8 narrower than one measured band gap, though 0.3 above one edge of absorption."}, "notes": ["HSE06's band edges were sought on its k-mesh, at points where the ground state's bands lie at or near their edges, and where its own levels pointed to a narrower gap. So a place that symmetry doesn't fix is usually taken from those bands, and is only rough.", "Coordinates of k are in the reciprocal axes of the conventional cell."], "structure": {"cell": {"a": 6.689, "b": 8.329, "c": 9.143, "alpha": 101.96, "beta": 90.96, "gamma": 98.62}, "sites": [["C", "1a", 0, 0, 0], ["C", "1a", 0.0437, 0.8965, 0.3339], ["C", "1a", 0.1634, 0.1414, 0.6828], ["C", "1a", 0.2437, 0.8083, 0.9841], ["C", "1a", 0.4111, 0.9518, 0.6623], ["C", "1a", 0.7911, 0.0814, 0.3437], ["H", "1a", 0.0042, 0.3284, 0.6963], ["H", "1a", 0.0748, 0.2044, 0.3556], ["H", "1a", 0.097, 0.2446, 0.0266], ["H", "1a", 0.1264, 0.8325, 0.652], ["H", "1a", 0.1357, 0.5609, 0.9793], ["H", "1a", 0.2063, 0.7115, 0.3211], ["H", "1a", 0.2672, 0.391, 0.6936], ["H", "1a", 0.2866, 0.1123, 0.0267], ["H", "1a", 0.3226, 0.7073, 0.646], ["H", "1a", 0.3978, 0.6194, 0.9649], ["H", "1a", 0.4358, 0.4556, 0.4916], ["H", "1a", 0.4816, 0.2031, 0.6946], ["H", "1a", 0.4866, -0.0115, 0.3258], ["H", "1a", 0.5449, 0.2003, 0.3527], ["H", "1a", 0.6451, 0.824, 0.6413], ["H", "1a", 0.7203, 0.0354, 0.6718], ["H", "1a", 0.6919, 0.9172, 0.976], ["H", "1a", 0.7258, 0.832, 0.3248], ["H", "1a", 0.7724, 0.131, 1.0022], ["H", "1a", 0.8382, 0.4284, 0.0927], ["H", "1a", 0.8305, 0.3774, 0.9159], ["H", "1a", 0.8765, 0.324, 0.3468], ["H", "1a", 0.924, 0.7497, 0.9592], ["H", "1a", 0.9411, 0.6443, 0.3084], ["P", "1a", 0.5249, 0.51, 0.2786], ["P", "1a", 0.6738, 0.529, 0.7408], ["O", "1a", 0.0151, 0.0305, 0.6713], ["O", "1a", 0.1899, 0.0091, 0.3459], ["O", "1a", 0.3937, 0.9176, 0.996], ["O", "1a", 0.3993, 0.4041, 0.3794], ["O", "1a", 0.485, 0.5389, 0.6486], ["O", "1a", 0.497, 0.688, 0.3129], ["O", "1a", 0.6906, 0.638, 0.8949], ["O", "1a", 0.7109, 0.3524, 0.7336], ["O", "1a", 0.7377, 0.4726, 0.2682], ["O", "1a", 0.915, 0.3854, 0.0067], ["N", "1a", 0.0467, 0.8447, 0.9859], ["N", "1a", 0.0622, 0.7371, 0.3206], ["N", "1a", 0.1413, 0.1321, 0.0222], ["N", "1a", 0.1474, 0.302, 0.7], ["N", "1a", 0.255, 0.6468, 0.9649], ["N", "1a", 0.2738, 0.818, 0.6489], ["N", "1a", 0.3612, 0.107, 0.6819], ["N", "1a", 0.6056, 0.9382, 0.6563], ["N", "1a", 0.5952, 0.0899, 0.3413], ["N", "1a", 0.8061, 0.0154, 0.9943], ["N", "1a", 0.8447, 0.9285, 0.3324], ["N", "1a", 0.9264, 0.2173, 0.3576], ["F", "1a", 0.4151, 0.4232, 0.1223], ["F", "1a", 0.8555, 0.6092, 0.653]], "relaxed_in": "r²SCAN+rVV10", "starting_structure": "a measured one from the Crystallography Open Database"}, "values": {"band_gap_eV": 6.3, "gap_type": "indirect", "valence_top_at": "Γ", "conduction_bottom_at": "zone-boundary point k = (0.5, 0, −0.5)", "least_direct_gap_eV": 6.34, "least_direct_gap_at": "near k = (0.42, 0.22, −0.35)", "band_gap_with_spin_orbit_eV": 6.3}, "ground_state": {"method": "r²SCAN+rVV10", "program": "dft", "energy_above_hull_meV_per_atom": 30, "band_gap_eV": 5.23, "magnetic_order": "none"}, "notes_on_the_results": {"notes": ["Spin–orbit coupling doesn't change the gap in r²SCAN on this structure, and so is taken not to change HSE06's.", "The remaining notes are on the crystal's structure and ground state.", "Its volume ends 7% smaller and its cell's c ends 6% shorter than in the measured structure from which it began. The calculation leaves out thermal and zero-point expansion."]}, "run_times": {"this_property": ["HSE06 single point with band energies (56 atoms, 12 k-points, bands at 8 k-points): 62 s on 16 vCPUs (Intel Xeon).", "r²SCAN single point, 2 runs (56 atoms): 12 s (24 k-points) and 21 s (80 k-points) on 16 vCPUs (AMD EPYC).", "r²SCAN single point with band energies, 3 runs (56 atoms, 24 k-points): from 14 s (bands at 15 k-points) to 38 s (bands at 107 k-points) on 16 vCPUs (AMD EPYC), summing to 83 s.", "r²SCAN+SOC single point with band energies (56 atoms, 24 k-points, with a search for the band edges over many further k-points): 93 s on 16 vCPUs (AMD EPYC).", "Together these used 72 vCPU-minutes.", "Of these, the runs added for a study of the band edges with spin–orbit coupling (methods run: r²SCAN, r²SCAN+SOC) used 56 vCPU-minutes.", "A calculation may also rest on runs that weren't added for it."]}}